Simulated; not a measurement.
{"formula": "C15H20Cl2N2Ru", "space_group": "P-1", "property": "relaxed structure and formation energy", "method": {"name": "r²SCAN+rVV10", "program": "dft", "known_error": "On molecular and organic crystals with hydrogen in our tests, none with a Hubbard U, it put 14 formation energies 0.1 eV per atom below their measured enthalpies, and made volumes 5% too small, on average. Its competing phases and elements may have used any of our builds. Put on one zero, their energies agreed within 0.13 meV per atom in nine of ten, but about one magnetic run in fifty ended in another state."}, "notes": ["The hull is built from a list of measured and predicted phases of these elements, in the same method. Most of those were relaxed by a learned potential and then loosely by DFT, which in a few left the potential's cell as it was.", "In our tests the cohesive energies of 22 transition metals missed by 0.4 eV per atom on average, and a compound carries its elements' errors in proportion.", "The formation energy leaves out zero-point energy, which matters with so much hydrogen.", "The cohesive energy is relative to free atoms, and not to free molecules.", "An organic compound can lie far above the hull and still keep, since its bonds change only over high barriers.", "The groups are judged by their atoms' distances, and leave out bonds to metals.", "A label such as N1 counts that element's sites, in the structure's order.", "The formation energy is relative to N₂ molecules, H₂ molecules, hcp Ru, graphite and Cl₂ molecules.", "Our list of phases has no other structure of this formula, so none was compared.", "In a crystal of molecules, the gap in r²SCAN+rVV10 was typically 35 to 45% narrower than by G₀W₀ in our tests."], "structure": {"cell": {"a": 8.268, "b": 8.56, "c": 10.693, "alpha": 76.64, "beta": 87.49, "gamma": 84.48}, "sites": [["N", "2i", 0.1843, 0.0919, 0.2009], ["N", "2i", 0.1872, 0.9731, 0.045], ["H", "2i", 0.0908, 0.0837, 0.3864], ["H", "2i", 0.1007, 0.5706, 0.6066], ["H", "2i", 0.1408, 0.9128, 0.8753], ["H", "2i", 0.1432, 0.7517, 0.0144], ["H", "2i", 0.1438, 0.8671, 0.5603], ["H", "2i", 0.1826, 0.3362, 0.0921], ["H", "2i", 0.1863, 0.1823, 0.8884], ["H", "2i", 0.1966, 0.2532, 0.3154], ["H", "2i", 0.1849, 0.5691, 0.8985], ["H", "2i", 0.2543, 0.3981, 0.4793], ["H", "2i", 0.3321, 0.4702, 0.8149], ["H", "2i", 0.3435, 0.7719, 0.747], ["H", "2i", 0.3609, 0.0739, 0.4832], ["H", "2i", 0.3664, 0.4794, 0.9751], ["H", "2i", 0.4406, 0.7463, 0.0245], ["H", "2i", 0.4435, 0.9192, 0.8981], ["H", "2i", 0.4574, 0.0663, 0.3332], ["H", "2i", 0.4566, 0.5164, 0.3086], ["H", "2i", 0.4816, 0.1985, 0.7217], ["H", "2i", 0.4737, 0.324, 0.183], ["Ru", "2i", 0.1747, 0.744, 0.3264], ["C", "2i", 0.1818, 0.9432, 0.1754], ["C", "2i", 0.1884, 0.2108, 0.0895], ["C", "2i", 0.1909, 0.1358, 0.9911], ["C", "2i", 0.1971, 0.123, 0.328], ["C", "2i", 0.1946, 0.6192, 0.5383], ["C", "2i", 0.2036, 0.8561, 0.9645], ["C", "2i", 0.2192, 0.7871, 0.5121], ["C", "2i", 0.2824, 0.5219, 0.467], ["C", "2i", 0.3158, 0.5473, 0.8838], ["C", "2i", 0.34, 0.8549, 0.4234], ["C", "2i", 0.3507, 0.0341, 0.394], ["C", "2i", 0.3811, 0.8097, 0.935], ["C", "2i", 0.3968, 0.7034, 0.8376], ["C", "2i", 0.3968, 0.5897, 0.3699], ["C", "2i", 0.4309, 0.7521, 0.352], ["Cl", "2i", 0.0805, 0.5659, 0.2032], ["Cl", "2i", 0.1122, 0.1582, 0.6513]], "relaxed_in": "r²SCAN+rVV10", "before_relaxation": {"source": "a measured one from the Crystallography Open Database", "space_group": "P-1", "cell": {"a": 8.469, "b": 8.686, "c": 10.858, "alpha": 76.06, "beta": 87.35, "gamma": 84.32}, "sites": [["N", "2i", 0.1838, 0.0889, 0.2019], ["N", "2i", 0.1866, 0.9738, 0.0469], ["H", "2i", 0.099, 0.0819, 0.3811], ["H", "2i", 0.1195, 0.5681, 0.5996], ["H", "2i", 0.1484, 0.9034, 0.8855], ["H", "2i", 0.1524, 0.7602, 0.0101], ["H", "2i", 0.1523, 0.8452, 0.5571], ["H", "2i", 0.1894, 0.3192, 0.084], ["H", "2i", 0.1938, 0.1855, 0.9057], ["H", "2i", 0.1952, 0.2337, 0.3223], ["H", "2i", 0.1964, 0.5806, 0.8924], ["H", "2i", 0.2681, 0.4105, 0.4788], ["H", "2i", 0.3272, 0.4944, 0.8143], ["H", "2i", 0.3456, 0.7735, 0.7578], ["H", "2i", 0.3545, 0.0628, 0.4758], ["H", "2i", 0.3554, 0.4911, 0.9596], ["H", "2i", 0.4278, 0.7492, 0.0165], ["H", "2i", 0.4317, 0.908, 0.9053], ["H", "2i", 0.4371, 0.0588, 0.3408], ["H", "2i", 0.4476, 0.5275, 0.3171], ["H", "2i", 0.4945, 0.2062, 0.7051], ["H", "2i", 0.4938, 0.3172, 0.1788], ["Ru", "2i", 0.1736, 0.741, 0.3272], ["C", "2i", 0.181, 0.9423, 0.1767], ["C", "2i", 0.1882, 0.2082, 0.0905], ["C", "2i", 0.1904, 0.1354, 0.9937], ["C", "2i", 0.1939, 0.118, 0.3296], ["C", "2i", 0.1937, 0.6138, 0.5364], ["C", "2i", 0.2037, 0.8569, 0.9662], ["C", "2i", 0.2172, 0.78, 0.5126], ["C", "2i", 0.2823, 0.5206, 0.4644], ["C", "2i", 0.3105, 0.555, 0.8799], ["C", "2i", 0.3344, 0.85, 0.4248], ["C", "2i", 0.3428, 0.03, 0.3958], ["C", "2i", 0.3763, 0.8105, 0.9374], ["C", "2i", 0.3922, 0.7095, 0.8381], ["C", "2i", 0.3938, 0.5899, 0.3696], ["C", "2i", 0.4248, 0.7511, 0.3532], ["Cl", "2i", 0.0834, 0.5659, 0.2054], ["Cl", "2i", 0.1067, 0.1617, 0.6511]]}}, "values": {"formation_energy_eV_per_atom": -0.13, "energy_above_hull_meV_per_atom": 178, "cohesive_energy_eV_per_atom": 4.66, "band_gap_eV": 2.5, "gap_is_direct": false, "least_direct_gap_eV": 2.52, "density_g_per_cm3": 1.81, "volume_Å3_per_atom": 9.16, "magnetic_order": "none", "covalent_groups_of_non_metals_per_formula_unit": {"C15H20N2": 1}, "dimensions_of_bonding": 0, "is_polar": false, "nearest_neighbours_Å": {"H–C": 1.08, "C–C": 1.35, "N–C": 1.36, "Ru–C": 2.06, "H–Cl": 2.34, "Ru–Cl": 2.43}, "neighbours": {"N1 and N2": "3 C at 1.36 to 1.46 Å", "H1, H2, H3, H4, H5, H6, H7, H8, H9, H10, H11, H12, H13, H14, H15, H16, H17, H18, H19 and H20": "1 C at 1.08 to 1.10 Å", "Ru": "7 C at 2.06 to 2.28 Å and 2 Cl at 2.43 and 2.46 Å", "C1": "2 N at 1.36 Å (104° apart) and 1 Ru at 2.06 Å", "C2 and C3": "1 H at 1.08 Å, 1 C at 1.35 Å and 1 N at 1.38 Å (C–C–N 106 to 107°)", "C4 and C6": "2 H at 1.08 to 1.09 Å (108 to 110° apart), 1 N at 1.45 to 1.46 Å and 1 C at 1.52 to 1.53 Å (N–C–C 111 to 112°)", "C5, C7, C8, C14 and C15": "1 H at 1.08 to 1.09 Å, 2 C at 1.39 to 1.43 Å (C–C–C 119 to 122°) and 1 Ru at 2.15 to 2.28 Å", "C9": "3 H at 1.09 Å and 1 C at 1.52 Å", "C10": "3 C (1 at 1.42, 1 at 1.43 and 1 at 1.50 Å) and 1 Ru at 2.16 Å", "C11, C12 and C13": "2 H at 1.09 to 1.10 Å (107 to 108° apart) and 2 C at 1.50 to 1.53 Å (C–C–C 110 to 113°)", "Cl1": "1 H at 2.34 Å (bonded to another atom) and 1 Ru at 2.43 Å", "Cl2": "1 Ru at 2.46 Å"}, "lowest_mixture_of_other_formulas": [{"formula": "CH4", "space_group": "I-43m", "share_of_atoms": 0.375, "formation_energy_eV_per_atom": -0.258, "structure_is_from": "the Materials Project"}, {"formula": "NH4Cl", "space_group": "P-43m", "share_of_atoms": 0.3, "formation_energy_eV_per_atom": -0.706, "structure_is_from": "the Materials Project"}, {"formula": "C", "share_of_atoms": 0.3}, {"formula": "Ru", "share_of_atoms": 0.025}], "energy_above_that_mixture_meV_per_atom": 178}, "measured": ["Measured at 140 K: a = 8.469 Å, b = 8.686 Å, c = 10.858 Å, α = 76.06°, β = 87.35° and γ = 84.32° (Geldbach et al., Organometallics, 2006; COD 4074739). The relaxed volume is 5.0% smaller. In the measured cell, the relaxed fractional coordinates put every atom but H within 0.09 Å of its measured place, and every H within 0.21 Å. A measured place of H is often rough, above all where it was found with X-rays, which hardly see H and put it too near the atom that it is bonded to."], "notes_on_the_results": {"notes": ["DFT reaches this structure both by itself and after a learned potential has taken the relaxation's first steps. No distortion of lower symmetry was looked for, except any that an order of spins or orbitals brings, so the crystal may be unstable against one.", "The strongest bonds, judged by their lengths, form separate RuC₁₅N₂H₂₀Cl₂ groups, and the shortest contact between those is H–H at 2.03 Å. Between atoms other than H it is C–C at 3.18 Å.", "No moments survive from a start with parallel spins.", "The band gap is indirect, from the zone-boundary point k = (0.5, 0.5, 0) to the zone-boundary point k = (0, 0.5, 0). The least direct gap lies at the zone-boundary point k = (0, 0.5, 0). Here k is in the reciprocal axes of the conventional cell."]}, "run_times": {"relaxation_and_ground_state": ["The learned potential PET-MAD, first guess at the structure, which DFT may not use (80 atoms): 34 s on 4 vCPUs (Intel Xeon).", "r²SCAN+rVV10 single point, 2 runs (80 atoms, 18 k-points, spin-polarised): 18 to 77 s each on 16 vCPUs.", "r²SCAN+rVV10 relaxation, 3 runs (80 atoms): from 20 s (12 k-points, 13 steps) to 30 s (18 k-points, 14 steps) on 16 vCPUs (AMD EPYC), summing to 73 s.", "r²SCAN+rVV10 single point with band energies, 3 runs (80 atoms, 18 k-points): from 9 s (bands at 15 k-points) to 22 s (bands at 95 k-points) on 16 vCPUs (AMD EPYC), summing to 48 s.", "Together these used 60 vCPU-minutes."]}}